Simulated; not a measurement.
{"formula": "AgSb(SO4)2", "space_group": "R-3", "property": "orbital make-up of the electronic states", "method": {"name": "r²SCAN, with Löwdin's projections of the states", "program": "our DFT code", "known_error": "In our tests on 61 crystals, our DFT code and VASP agreed within 0.05 eV on a centre and 1 point on a share nine times in ten, but another choice of orbitals often changes a share by 10 to 60% of itself, and typically moves a centre by 0.1 eV, or by 0.3 for an early metal's d and 0.7 for a metal's p."}, "notes": ["Our DFT code projects the states on free atoms' orbitals, made orthogonal by Löwdin's method, and our own script averages over energy, so counts and shares are approximate.", "A shell's centre is the mean energy of the middle 80% of its filled states, over all its element's atoms, and its marks are the means around their 10% and 90% points. Its count includes its share of the bonds, so a formally empty shell has one too.", "What a shell has below the lowest energy that is counted, as in the 2s bands of N, O and F, is left out, so its count can be short.", "Energies are from the valence-band top, and states are counted down to −12 eV, or −17 for Sb 5s. A shell may have gaps between its marks, so its centre is a mean and needn't be a level. Weight in a distant band can pull a mark far out, and the centre too.", "The shares of the highest filled and the lowest empty state are means over any states that are degenerate with them. Those within 0.3 eV can differ, since a flatter band nearby can outweigh that state.", "These states are calculated without spin–orbit coupling, which would split Sb 5p.", "The remaining notes are on the crystal's structure and ground state.", "r²SCAN puts Cu's and Ag's filled d levels too high, so such a compound's gap is typically 0.8 to 1.5 eV too narrow, and can close."], "caution": "Some of these results are doubtful; see the notes after them.", "values": {"filled_shells": {"Ag 4d": {"electrons_per_atom": 10.0, "centre_eV": -0.96, "lower_mark_eV": -2.1, "upper_mark_eV": -0.6}, "Sb 5s": {"electrons_per_atom": 1.9, "centre_eV": -6.2, "lower_mark_eV": -11.0, "upper_mark_eV": -0.1}, "Sb 5p": {"electrons_per_atom": 1.2, "centre_eV": -6.09, "lower_mark_eV": -9.7, "upper_mark_eV": -2.4}, "S 3p": {"electrons_per_atom": 1.2, "centre_eV": -6.83, "lower_mark_eV": -8.2, "upper_mark_eV": -4.1}, "O 2p": {"electrons_per_atom": 4.9, "centre_eV": -3.73, "lower_mark_eV": -8.0, "upper_mark_eV": -1.0}}, "shares_within_0.3_eV_of_the_valence_band_top_percent": {"O 2p": 65, "Sb 5s": 19, "Ag 4d": 12, "S 3p": 1, "the rest": 4}, "shares_within_0.3_eV_of_the_conduction_band_bottom_percent": {"Sb 5p": 26, "O 2p": 7, "S 3p": 1, "the rest": 65}, "shares_of_the_highest_filled_state_percent": {"O 2p": 66, "Sb 5s": 17, "Ag 4d": 14, "the rest": 3}, "shares_of_the_lowest_empty_state_percent": {"Sb 5p": 27, "O 2p": 6, "the rest": 67}}, "structure": {"cell": {"a": 4.975, "c": 21.549}, "sites": [["Ag", "3a", 0, 0, 0], ["Sb", "3b", 0, 0, 0.5], ["S", "6c", 0, 0, 0.2548], ["O", "6c", 0, 0, 0.3219], ["O", "18f", 0.017, 0.2899, 0.7699]], "relaxed_in": "r²SCAN", "starting_structure": "a calculated one from the Alexandria database"}, "ground_state": {"method": "r²SCAN", "program": "our DFT code", "energy_above_hull_meV_per_atom": 52, "magnetic_order": "none"}, "notes_on_the_results": {"notes": ["The rest of the states lies in shells that aren't named, such as most elements' outer s, or in no orbital, as between the atoms. At the conduction-band bottom it is so large that the named shells are a poor description. Most metals' empty p shells aren't projected on, so their neighbours' counts and shares take in part of that weight."]}, "run_times": {"this_property": ["Our DFT code, r²SCAN single point with density of states (12 atoms, 6×6×6 k-mesh, 13×13×13 k-mesh for the density of states): 18 s on 16 vCPUs (AMD EPYC)."]}}